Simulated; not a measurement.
{"formula": "C8H10CuN8O6", "space_group": "P-1", "property": "Bader charges", "method": {"name": "r²SCAN+rVV10, with Bader's analysis of the density", "program": "our DFT code", "known_error": "In our tests on over 100 crystals, our DFT code's and VASP's mean charges of an element differed by 0.01 e in the median, and by about 0.3 e at most, in perchlorates, where our DFT code's match a calculation with all the electrons."}, "notes": ["Sites are numbered by element in the order of the structure's list, and are given only where an element's atoms differ by 0.05 e or more.", "A Bader charge is not an oxidation state: in a salt it's usually smaller, and in an alloy it also counts how the atoms share the space.", "Our own script averages the atoms' charges, and gives any maximum of the density on a bond between two like atoms of a non-metal or metalloid to those atoms.", "The remaining notes are on the crystal's structure and ground state.", "Without a U, the gap in r²SCAN+rVV10 of a compound with moments on an open d shell can be several times too narrow.", "r²SCAN+rVV10 can choose the wrong magnetic order, or give one to a crystal that really has none."], "caution": "The crystal's structure or ground state is in some doubt; see the notes after the results.", "structure": {"cell": {"a": 5.621, "b": 7.015, "c": 8.804, "alpha": 80.41, "beta": 82.1, "gamma": 69.49}, "sites": [["Cu", "1a", 0, 0, 0], ["C", "2i", -0.0059, 0.6737, 0.6453], ["C", "2i", 0.0503, 0.2374, 0.2205], ["C", "2i", 0.1723, 0.7212, 0.5344], ["C", "2i", 0.2374, 0.9318, 0.6849], ["O", "2i", 0.1152, 0.7134, 0.1067], ["O", "2i", 0.4504, 0.8072, 0.0541], ["O", "2i", 0.4797, 0.505, 0.1791], ["N", "2i", 0.0675, 0.8913, 0.8001], ["N", "2i", 0.2924, 0.8472, 0.552], ["N", "2i", 0.3565, 0.6716, 0.1137], ["N", "2i", 0.3556, 0.0607, 0.7004], ["H", "2i", 0.1048, 0.428, 0.3689], ["H", "2i", 0.1828, 0.2686, 0.1261], ["H", "2i", 0.2227, 0.6554, 0.4261], ["H", "2i", 0.3372, 0.1204, 0.7998], ["H", "2i", 0.4823, 0.09, 0.6116]], "relaxed_in": "r²SCAN+rVV10", "starting_structure": "a measured one from the Crystallography Open Database"}, "values": {"mean_charges_e": {"Cu": 1.16, "C": 0.71, "O": -0.55, "N": -0.76, "H": 0.26}, "charges_of_unlike_sites_e": {"C1": 0.03, "C2": 0.53, "C3": 0.59, "C4": 1.68, "O1": -0.59, "O2": -0.56, "O3": -0.5, "N1": -1.31, "N2": -1.3, "N3": 0.88, "N4": -1.33, "H1": 0.09, "H2": 0.14, "H3": 0.07, "H4": 0.48, "H5": 0.51}, "mean_basin_volumes_Å3": {"Cu": 10.4, "C": 8.8, "O": 15.1, "N": 12.4, "H": 4.7}}, "ground_state": {"method": "r²SCAN+rVV10", "program": "our DFT code", "energy_above_hull_meV_per_atom": 399, "magnetic_order": "ferromagnetic", "kind_of_order_is_decided_in_this_method": false}, "notes_on_the_results": {"notes": ["The remaining notes are on the crystal's structure and ground state.", "The magnetic order is undecided, since the lowest states are too close to rank with confidence."]}, "run_times": {"this_property": ["Our DFT code, r²SCAN+rVV10 single point with Bader charges (33 atoms, 144 k-points, spin-polarised): 66 s on 16 vCPUs (AMD EPYC)."]}}